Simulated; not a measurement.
{"material": "W(110) on WO₃(001) (monoclinic tungsten trioxide structure)", "family": "metal films on ceramics with which they would react", "design": {"metal": "W(110)", "substrate": "WO3(001)"}, "interface": "W(110) on WO₃(001) (monoclinic tungsten trioxide structure)", "metal_structure": "bcc", "model": "A clean film on a clean face, at 0 K. It is strained to a common cell with at least six of its atoms to a layer, and never to a smaller one or a multiple of that, even where the two lattices match, so it usually meets the face at many different sites. The work of adhesion is the work to part them, or twice the metal's surface energy if that is less. The contact angle follows from it by the Young–Dupré equation.", "method": "r²SCAN+rVV10 with PAW at 450 eV, in the DFT code. The learned potential PET-MAD searched for the face's reconstruction and the film's placing, and DFT relaxed the lowest that it found, with the ceramic's lower half held and the film's outer layers rigid. There is no dipole correction. Each material's crystal and surface energy, and an insulator's band edges, were calculated once beforehand, and aren't among this design's timed runs.", "check_against_measurements": {"summary": "This method failed its check. On 45 pairs that would react, changes in the work of adhesion were 1.3 J/m² from those of liquid drops, mostly read at second hand, where 0.45 was allowed and predicting none gives 0.94. Under half of the large changes had the right sign. The drops' works were divided by 0.78, for temperature. A real drop lies on the products of its reaction, while this film lies on the unreacted crystal. The angle was not scored, and the height and any barrier are unchecked.", "properties": {}}, "warnings": ["A barrier below about 1 eV may be no barrier at all, since r²SCAN's Fermi level stops near its own conduction edge, which lies up to 0.8 eV below HSE06's.", "There is no Hubbard U, and no spin unless the metal is a magnet, so electrons that pass to the oxide's cations are poorly described."], "work_of_adhesion_J_per_m2": 1.86, "work_to_part_J_per_m2": 1.86, "work_to_part_before_sides_relax_J_per_m2": 4.87, "work_to_part_by_PET_MAD_J_per_m2": 1.24, "given_back_as_sides_relax_J_per_m2": {"film": 0.29, "ceramic": 2.72}, "contact_angle_degrees": 122, "metal_surface_energy_J_per_m2": 3.91, "ceramic_surface_energy_mean_of_both_faces_J_per_m2": 0.64, "first_layer_above_highest_ceramic_atom_angstrom": 1.04, "first_layer_to_nearest_ceramic_atom": {"W–O": {"least_angstrom": 2.01, "mean_angstrom": 2.1, "film_atoms": 15, "film_atoms_near_the_least": 15, "near_means_within_angstrom": 0.35}, "W–W": {"least_angstrom": 2.64, "mean_angstrom": 3.3, "film_atoms": 15, "film_atoms_near_the_least": 1, "near_means_within_angstrom": 0.35}}, "in_the_top_angstrom_of_a_cell_of_the_bare_face": "2 O", "area_angstrom2": 108.2, "film_principal_strains": [0.0632, -0.0402], "angle_as_laid_between_film_shortest_in_plane_bond_and_face_shortest_repeat_degrees": 0.0, "k_mesh": [4, 2, 1], "electron_barrier_with_HSE06_edges_eV": 0.01, "ceramic_HSE06_gap_on_its_mesh_eV": 3.1, "barrier_range_over_the_middle_atoms_eV": 1.46, "barrier_definition": "The bulk's HSE06 conduction edge, lined up on the electrostatic potential at the slab's middle atoms, less the slab's r²SCAN+rVV10 Fermi level. The range is the span of those atoms' line-ups. That span is between single sites of a thin, relaxed slab, and isn't the mean's error. In 173 test designs the innermost atoms alone moved the mean by at most about 0.25 eV.", "bulk_HSE06_and_r2SCAN_edges_seconds_on_16_CPUs": 1172, "crystals": ["WO₃ is indexed in P21/c, with a = 7.277 Å, b = 7.432 Å, c = 10.402 Å, β = 132.9°, as DFT relaxed it. It started from the Crystallography Open Database's entry 2106382, which PET-MAD relaxed first."], "structure_relaxed_by_PET_MAD": {"cell_angstrom": [[0.0, 7.432, 0.0], [-14.553, 0.0, 0.0], [0.0, 0.0, 34.269]], "elements": ["O", "O", "O", "O", "O", "O", "O", "O", "O", "O", "W", "W", "W", "W", "O", "O", "O", "O", "W", "W", "W", "W", "O", "O", "O", "O", "O", "O", "O", "O", "O", "O", "O", "O", "O", "O", "O", "O", "O", "O", "O", "O", "W", "W", "W", "W", "O", "O", "O", "O", "W", "W", "W", "W", "O", "O", "O", "O", "O", "O", "O", "O", "O", "O", "O", "O", "O", "O", "O", "O", "O", "O", "O", "O", "W", "W", "W", "W", "O", "O", "O", "O", "W", "W", "W", "W", "O", "O", "O", "O", "O", "O", "O", "O", "O", "O", "O", "O", "O", "O", "O", "O", "O", "O", "O", "O", "W", "W", "W", "W", "O", "O", "O", "O", "W", "W", "W", "W", "O", "O", "O", "O", "O", "O", "O", "O", "O", "O", "W", "W", "W", "W", "W", "W", "W", "W", "W", "W", "W", "W", "W", "W", "W", "W", "W", "W", "W", "W", "W", "W", "W", "W", "W", "W", "W", "W", "W", "W", "W", "W", "W", "W", "W", "W", "W", "W", "W", "W", "W", "W", "W", "W", "W", "W", "W", "W", "W", "W", "W", "W", "W", "W", "W", "W", "W", "W", "W", "W"], "positions_angstrom": [[-4.781, 3.862, 5.516], [-12.058, 3.862, 5.516], [-1.732, 0.292, 5.5], [-9.009, 0.292, 5.5], [-1.263, 5.604, 7.262], [-8.54, 5.604, 7.262], [-6.833, 0.199, 7.166], [-14.11, 0.199, 7.166], [-6.928, 3.53, 7.195], [-14.204, 3.53, 7.195], [-1.361, 3.893, 7.898], [-8.638, 3.893, 7.898], [-5.13, 7.356, 7.901], [-12.406, 7.356, 7.901], [-4.841, 1.771, 7.266], [-12.118, 1.771, 7.266], [-5.284, 5.554, 7.687], [-12.56, 5.554, 7.687], [-5.027, 3.606, 7.164], [-12.304, 3.606, 7.164], [-1.467, 0.164, 7.158], [-8.744, 0.164, 7.158], [-3.275, 7.247, 7.718], [-10.552, 7.247, 7.718], [-3.218, 3.915, 7.767], [-10.495, 3.915, 7.767], [-1.582, 1.956, 7.661], [-8.858, 1.956, 7.661], [-1.061, 4.09, 9.584], [-8.337, 4.09, 9.584], [-5.382, 0.189, 9.588], [-12.659, 0.189, 9.588], [-1.122, 7.292, 9.467], [-8.399, 7.292, 9.467], [-5.335, 3.378, 9.484], [-12.612, 3.378, 9.484], [-4.784, 5.518, 11.187], [-12.061, 5.518, 11.187], [-3.168, 3.466, 11.165], [-10.445, 3.466, 11.165], [-3.206, 0.284, 11.188], [-10.483, 0.284, 11.188], [-4.99, 7.246, 11.736], [-12.266, 7.246, 11.736], [-1.389, 3.876, 11.767], [-8.666, 3.876, 11.767], [-1.064, 1.935, 11.24], [-8.341, 1.935, 11.24], [-1.672, 5.664, 11.728], [-8.949, 5.664, 11.728], [-1.348, 0.155, 11.164], [-8.624, 0.155, 11.164], [-5.034, 3.537, 11.184], [-12.31, 3.537, 11.184], [-6.797, 4.001, 11.773], [-14.074, 4.001, 11.773], [-6.862, 7.172, 11.783], [-14.138, 7.172, 11.783], [-5.231, 1.812, 11.741], [-12.508, 1.812, 11.741], [-4.668, 7.055, 13.41], [-11.945, 7.055, 13.41], [-1.644, 3.508, 13.427], [-8.92, 3.508, 13.427], [-4.667, 3.924, 13.506], [-11.943, 3.924, 13.506], [-1.642, 0.377, 13.523], [-8.919, 0.377, 13.523], [-1.108, 5.569, 15.076], [-8.382, 5.574, 15.245], [-6.74, 0.195, 15.067], [-14.014, 0.24, 15.052], [-6.798, 3.419, 15.208], [-14.056, 3.405, 15.142], [-1.306, 3.809, 15.447], [-8.538, 3.86, 15.808], [-4.943, 7.263, 15.447], [-12.214, 7.292, 15.394], [-4.658, 1.745, 15.122], [-11.931, 1.794, 15.288], [-5.226, 5.475, 15.657], [-12.509, 5.52, 15.442], [-4.933, 3.556, 15.16], [-12.184, 3.617, 15.18], [-1.326, 0.125, 15.189], [-8.605, 0.153, 15.195], [-3.105, 7.12, 15.718], [-10.378, 7.142, 15.724], [-3.16, 3.893, 15.752], [-10.402, 3.911, 15.848], [-1.495, 1.866, 15.748], [-8.748, 1.872, 15.819], [-1.031, 4.038, 17.335], [-8.175, 4.065, 17.56], [-5.231, 0.219, 17.3], [-12.557, -0.007, 17.252], [-0.921, 6.986, 17.312], [-8.09, 7.105, 17.399], [-5.257, 3.094, 17.444], [-12.668, 3.948, 17.366], [-5.224, 5.456, 18.8], [-12.469, 5.754, 19.779], [-3.115, 3.884, 19.267], [-10.455, 4.108, 18.964], [-3.154, -0.281, 18.948], [-10.407, -0.119, 18.828], [-5.001, 7.35, 19.086], [-12.234, 7.7, 19.016], [-1.302, 3.564, 19.077], [-8.74, 3.648, 19.528], [-1.469, 1.789, 18.668], [-8.592, 1.866, 18.957], [-1.028, 5.556, 19.867], [-8.581, 5.68, 19.914], [-1.283, -0.105, 18.99], [-8.551, 0.0, 19.041], [-4.987, 3.64, 19.066], [-12.286, 3.978, 19.07], [-6.57, 3.591, 20.119], [-14.048, 3.504, 19.833], [-6.825, 7.647, 19.996], [-14.041, 7.808, 19.507], [-4.671, 1.702, 19.851], [-12.01, 2.049, 19.028], [-4.776, 6.646, 20.976], [-11.801, 7.771, 20.999], [-1.418, 2.674, 20.979], [-9.947, 2.626, 20.918], [-9.163, 5.817, 21.921], [-8.396, 3.24, 22.171], [-7.393, 8.281, 22.045], [-12.176, 5.767, 21.91], [-11.314, 3.417, 22.192], [-10.109, 8.23, 22.085], [-15.379, 5.952, 21.889], [-14.097, 3.334, 21.955], [-13.303, 8.36, 22.218], [-18.019, 5.866, 22.253], [-17.321, 3.448, 22.221], [-16.088, 8.372, 22.138], [-6.391, 5.906, 22.181], [-20.131, 3.385, 22.084], [-19.032, 8.483, 22.034], [-8.38, 7.077, 24.294], [-7.422, 4.623, 24.322], [-6.443, 2.138, 24.299], [-11.274, 7.074, 24.274], [-10.329, 4.618, 24.284], [-9.354, 2.112, 24.352], [-14.21, 7.095, 24.287], [-13.274, 4.646, 24.227], [-12.289, 2.142, 24.296], [-17.11, 7.117, 24.334], [-16.122, 4.619, 24.278], [-15.192, 2.166, 24.34], [-20.038, 7.119, 24.305], [-19.095, 4.643, 24.348], [-18.12, 2.159, 24.323], [-9.364, 5.863, 26.533], [-8.394, 3.385, 26.533], [-7.424, 8.34, 26.533], [-12.275, 5.863, 26.533], [-11.304, 3.385, 26.533], [-10.334, 8.34, 26.533], [-15.185, 5.863, 26.533], [-14.215, 3.385, 26.533], [-13.245, 8.34, 26.533], [-18.096, 5.863, 26.533], [-17.126, 3.385, 26.533], [-16.156, 8.34, 26.533], [-6.453, 5.863, 26.533], [-20.036, 3.385, 26.533], [-19.066, 8.34, 26.533], [-8.394, 7.101, 28.769], [-7.424, 4.624, 28.769], [-6.453, 2.146, 28.769], [-11.304, 7.101, 28.769], [-10.334, 4.624, 28.769], [-9.364, 2.146, 28.769], [-14.215, 7.101, 28.769], [-13.245, 4.624, 28.769], [-12.275, 2.146, 28.769], [-17.126, 7.101, 28.769], [-16.156, 4.624, 28.769], [-15.185, 2.146, 28.769], [-20.036, 7.101, 28.769], [-19.066, 4.624, 28.769], [-18.096, 2.146, 28.769]]}, "structure_relaxed_by_DFT": {"cell_angstrom": [[0.0, 7.432, 0.0], [-14.553, 0.0, 0.0], [0.0, 0.0, 34.269]], "elements": ["O", "O", "O", "O", "O", "O", "O", "O", "O", "O", "W", "W", "W", "W", "O", "O", "O", "O", "W", "W", "W", "W", "O", "O", "O", "O", "O", "O", "O", "O", "O", "O", "O", "O", "O", "O", "O", "O", "O", "O", "O", "O", "W", "W", "W", "W", "O", "O", "O", "O", "W", "W", "W", "W", "O", "O", "O", "O", "O", "O", "O", "O", "O", "O", "O", "O", "O", "O", "O", "O", "O", "O", "O", "O", "W", "W", "W", "W", "O", "O", "O", "O", "W", "W", "W", "W", "O", "O", "O", "O", "O", "O", "O", "O", "O", "O", "O", "O", "O", "O", "O", "O", "O", "O", "O", "O", "W", "W", "W", "W", "O", "O", "O", "O", "W", "W", "W", "W", "O", "O", "O", "O", "O", "O", "O", "O", "O", "O", "W", "W", "W", "W", "W", "W", "W", "W", "W", "W", "W", "W", "W", "W", "W", "W", "W", "W", "W", "W", "W", "W", "W", "W", "W", "W", "W", "W", "W", "W", "W", "W", "W", "W", "W", "W", "W", "W", "W", "W", "W", "W", "W", "W", "W", "W", "W", "W", "W", "W", "W", "W", "W", "W", "W", "W", "W", "W", "W", "W"], "positions_angstrom": [[-4.781, 3.862, 5.516], [-12.058, 3.862, 5.516], [-1.732, 0.292, 5.5], [-9.009, 0.292, 5.5], [-1.263, 5.604, 7.262], [-8.54, 5.604, 7.262], [-6.833, 0.199, 7.166], [-14.11, 0.199, 7.166], [-6.928, 3.53, 7.195], [-14.204, 3.53, 7.195], [-1.361, 3.893, 7.898], [-8.638, 3.893, 7.898], [-5.13, 7.356, 7.901], [-12.406, 7.356, 7.901], [-4.841, 1.771, 7.266], [-12.118, 1.771, 7.266], [-5.284, 5.554, 7.687], [-12.56, 5.554, 7.687], [-5.027, 3.606, 7.164], [-12.304, 3.606, 7.164], [-1.467, 0.164, 7.158], [-8.744, 0.164, 7.158], [-3.275, 7.247, 7.718], [-10.552, 7.247, 7.718], [-3.218, 3.915, 7.767], [-10.495, 3.915, 7.767], [-1.582, 1.956, 7.661], [-8.858, 1.956, 7.661], [-1.061, 4.09, 9.584], [-8.337, 4.09, 9.584], [-5.382, 0.189, 9.588], [-12.659, 0.189, 9.588], [-1.122, 7.292, 9.467], [-8.399, 7.292, 9.467], [-5.335, 3.378, 9.484], [-12.612, 3.378, 9.484], [-4.784, 5.518, 11.187], [-12.061, 5.518, 11.187], [-3.168, 3.466, 11.165], [-10.445, 3.466, 11.165], [-3.206, 0.284, 11.188], [-10.483, 0.284, 11.188], [-4.99, 7.246, 11.736], [-12.266, 7.246, 11.736], [-1.389, 3.876, 11.767], [-8.666, 3.876, 11.767], [-1.064, 1.935, 11.24], [-8.341, 1.935, 11.24], [-1.672, 5.664, 11.728], [-8.949, 5.664, 11.728], [-1.348, 0.155, 11.164], [-8.624, 0.155, 11.164], [-5.034, 3.537, 11.184], [-12.31, 3.537, 11.184], [-6.797, 4.001, 11.773], [-14.074, 4.001, 11.773], [-6.862, 7.172, 11.783], [-14.138, 7.172, 11.783], [-5.231, 1.812, 11.741], [-12.508, 1.812, 11.741], [-4.668, 7.055, 13.41], [-11.945, 7.055, 13.41], [-1.644, 3.508, 13.427], [-8.92, 3.508, 13.427], [-4.667, 3.924, 13.506], [-11.943, 3.924, 13.506], [-1.642, 0.377, 13.523], [-8.919, 0.377, 13.523], [-1.086, 5.584, 15.129], [-8.38, 5.575, 15.222], [-6.74, 0.232, 15.038], [-14.022, 0.283, 15.031], [-6.782, 3.425, 15.207], [-14.066, 3.414, 15.179], [-1.277, 3.828, 15.644], [-8.526, 3.831, 15.81], [-4.958, 7.29, 15.429], [-12.238, 7.316, 15.394], [-4.624, 1.75, 15.084], [-11.923, 1.796, 15.302], [-5.244, 5.502, 15.654], [-12.536, 5.539, 15.425], [-4.913, 3.569, 15.167], [-12.174, 3.636, 15.181], [-1.344, 0.125, 15.189], [-8.618, 0.119, 15.193], [-3.12, 7.117, 15.729], [-10.401, 7.141, 15.738], [-3.147, 3.946, 15.765], [-10.41, 3.947, 15.84], [-1.517, 1.891, 15.767], [-8.763, 1.88, 15.808], [-1.027, 4.126, 17.446], [-8.142, 4.067, 17.544], [-5.268, 0.314, 17.278], [-12.638, -0.04, 17.269], [-0.885, 7.075, 17.284], [-8.074, 7.08, 17.331], [-5.186, 3.095, 17.37], [-12.697, 3.938, 17.307], [-5.264, 5.5, 18.667], [-12.548, 5.692, 19.677], [-3.167, 3.972, 19.31], [-10.462, 4.096, 18.913], [-3.132, -0.243, 18.936], [-10.426, -0.168, 18.784], [-5.008, 7.392, 19.035], [-12.252, 7.628, 19.012], [-1.307, 3.676, 19.315], [-8.745, 3.621, 19.516], [-1.495, 1.892, 18.658], [-8.668, 1.855, 18.88], [-0.959, 5.697, 19.746], [-8.567, 5.674, 19.87], [-1.265, 0.042, 18.935], [-8.57, -0.016, 18.962], [-4.999, 3.712, 18.99], [-12.289, 3.903, 18.998], [-6.585, 3.614, 20.008], [-13.98, 3.41, 19.815], [-6.862, 7.714, 19.899], [-14.054, 7.943, 19.663], [-4.672, 1.701, 19.821], [-11.977, 2.003, 19.003], [-4.903, 6.629, 20.907], [-11.791, 7.635, 20.975], [-1.426, 2.476, 20.936], [-10.014, 2.564, 20.856], [-9.183, 5.773, 21.853], [-8.439, 3.236, 22.106], [-7.436, 8.265, 21.97], [-12.388, 5.715, 21.893], [-11.381, 3.382, 22.117], [-10.146, 8.239, 22.046], [-15.361, 5.833, 21.836], [-14.192, 3.327, 21.932], [-13.42, 8.236, 22.04], [-18.101, 5.825, 22.154], [-17.335, 3.388, 22.118], [-16.216, 8.282, 22.121], [-6.481, 5.813, 22.088], [-20.174, 3.336, 22.002], [-19.078, 8.422, 21.987], [-8.439, 7.024, 24.202], [-7.478, 4.573, 24.247], [-6.509, 2.09, 24.216], [-11.351, 7.009, 24.169], [-10.383, 4.559, 24.189], [-9.407, 2.044, 24.262], [-14.279, 7.02, 24.183], [-13.324, 4.557, 24.179], [-12.346, 2.066, 24.177], [-17.182, 7.034, 24.243], [-16.188, 4.546, 24.187], [-15.249, 2.089, 24.242], [-20.104, 7.068, 24.205], [-19.145, 4.584, 24.238], [-18.18, 2.115, 24.233], [-9.426, 5.803, 26.434], [-8.455, 3.326, 26.434], [-7.485, 8.281, 26.434], [-12.336, 5.803, 26.434], [-11.366, 3.326, 26.434], [-10.396, 8.281, 26.434], [-15.247, 5.803, 26.434], [-14.277, 3.326, 26.434], [-13.306, 8.281, 26.434], [-18.158, 5.803, 26.434], [-17.187, 3.326, 26.434], [-16.217, 8.281, 26.434], [-6.515, 5.803, 26.434], [-20.098, 3.326, 26.434], [-19.128, 8.281, 26.434], [-8.455, 7.042, 28.67], [-7.485, 4.565, 28.67], [-6.515, 2.087, 28.67], [-11.366, 7.042, 28.67], [-10.396, 4.565, 28.67], [-9.425, 2.087, 28.67], [-14.276, 7.042, 28.67], [-13.306, 4.565, 28.67], [-12.336, 2.087, 28.67], [-17.187, 7.042, 28.67], [-16.217, 4.565, 28.67], [-15.247, 2.087, 28.67], [-20.098, 7.042, 28.67], [-19.128, 4.565, 28.67], [-18.158, 2.087, 28.67]]}, "notes_on_the_results": {"warnings": ["The ceramic itself would cleave for less than the work of adhesion, at 1.28 J/m².", "By PET-MAD's energies of known phases, these two would react, by 0.04 eV an atom. This is their contact before any new phase has grown."]}, "run_times": ["search of a film's placings with PET-MAD (188 atoms): 475 s on 16 vCPUs (AMD EPYC).", "r²SCAN+rVV10 relaxation of a slab, 6 runs (60 to 188 atoms): 41 to 2,750 s each on 16 vCPUs (AMD EPYC, Intel Xeon).", "r²SCAN+rVV10 levels of a slab (188 atoms): 183 s on 16 vCPUs (AMD EPYC)."]}